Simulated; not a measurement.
{"formula": "Li4MnH6", "space_group": "Im-3m", "property": "refractive index and optical absorption", "method": {"name": "r²SCAN by independent particles, moved to HSE06's gap, without excitons, local fields, phonons or spin–orbit coupling", "program": "dft", "known_error": "We have no test on magnets, and in our tests on 54 other crystals with direct gaps over 1.2 eV, it missed the refractive index measured below the gap by 3% on average."}, "notes": ["The onsets share the error of HSE06's gap. In our tests on 44 magnetic insulators of 3d metals, HSE06 missed the measured gap, mostly an edge of absorption, by 0.7 eV on average, and was usually too wide.", "The remaining notes are on the crystal's structure and ground state.", "r²SCAN can choose the wrong magnetic order, or give one to a crystal that really has none."], "caution": "Some of these results are doubtful; see the notes after them.", "values": {"refractive_index_at_long_wavelengths": 1.8, "electronic_permittivity": 3.25, "refractive_index_at_589_nm": 1.85, "abbe_number": null, "onset_of_direct_absorption_at_1_per_μm_eV": 3.42, "onset_above_band_gap_eV": 0.76, "onset_of_direct_absorption_at_10_per_μm_eV": 5.64, "direct_absorption_at_589_nm_per_μm": 0, "efficiency_of_an_ideal_solar_cell_0.5_μm_thick_by_direct_absorption_percent": 1.7}, "structure": {"cell": {"a": 5.844}, "sites": [["Li", "8c", 0.25, 0.25, 0.25], ["Mn", "2a", 0, 0, 0], ["H", "12e", 0.283, 0, 0]], "relaxed_in": "r²SCAN", "starting_structure": "a calculated one, made by putting other elements into a structure from the Materials Project or the Crystallography Open Database and relaxing it with the learned potential PET-OMat"}, "ground_state": {"method": "r²SCAN", "program": "dft", "energy_above_hull_meV_per_atom": 43, "magnetic_order": "antiferromagnetic", "kind_of_order_is_decided_in_this_method": false}, "notes_on_the_results": {"notes": ["Every transition is moved up by 1.78 eV, which makes the least direct gap 2.73 eV, as in HSE06. The band gap in HSE06 is 2.66 eV, and without phonons nothing is absorbed between the two.", "The transition across r²SCAN's least direct gap is forbidden or nearly so: its Kane energy 2|p|²/m is under 0.01 eV. No transition at that point up to 3.0 eV higher has a mean Kane energy of 1 eV.", "Direct absorption that is under 1 per μm, but can still matter in a thick piece, begins at the least direct gap of 2.73 eV.", "Some polarisation reaches 1 per μm at 3.40 eV, and at 3.80 eV all of them do, a spread of 0.40 eV. In between, the strongest absorption falls back to 1.1 per μm, at 3.66 eV.", "Up to 10 eV, the mean ε₂, smoothed by 0.1 eV, has peaks of 2.2 at 6.1 eV, 6.3 at 7.3 eV, 4.3 at 8.4 eV and 4.9 at 9.5 eV.", "The mean index rises by 0.0373 from 656 to 486 nm, for an Abbe number of 22.8, which doesn't count, since the crystal absorbs at or near those wavelengths.", "Sunlight (AM1.5G) offers 4.4 mA/cm² above the band gap of 2.66 eV, of which a film 500 nm thick on a mirror, with no reflection at its front, absorbs 0.8 by direct transitions. With only the radiative loss of a perfect absorber with that gap, a film's efficiency would be 1.7%. That is as uncertain as the absorption near the edge.", "The shift exceeds the gap that it corrects, so the strength of the absorption near the edge is uncertain. Where that absorption is strong, the index is uncertain too, even at long wavelengths. In a magnet one shift for all transitions is crude, and those within an ion's own shell, which colour many such crystals, are missing. Its magnetic order, with its orbitals, has less symmetry than the given structure, and so adds to any difference between polarisations. Domains, or warmth, would average that part out.", "The order of its spins splits polarisations that the given structure makes alike, so the spread of the onsets is unsure, and the birefringence may owe something to that order.", "The remaining notes are on the crystal's structure and ground state.", "The magnetic order is undecided, since the lowest states are too close to rank with confidence.", "The gap depends on the order: in r²SCAN and on the same k-points, another state, with a net moment of 1.0 μB per formula unit, has a gap that is 0.11 eV narrower.", "In its magnetic order, a distortion strains the crystal by up to 1.3% and shifts atoms by up to 0.04 Å, which is averaged out in the structure that is given.", "Without a U, the gap in r²SCAN of a compound with moments on an open d shell can be several times too narrow."]}, "run_times": {"this_property": ["HSE06 single point with band energies (22 atoms, 32 k-points, bands at 1 k-point, spin-polarised): 13 s on 16 vCPUs (Intel Xeon).", "r²SCAN single point with independent-particle optics (22 atoms, 240 k-points, 120-point k-mesh for the optics, 94 bands, k·p interpolation between the k-points, spin-polarised): 41 s on 16 vCPUs (Intel Xeon).", "r²SCAN single point with independent-particle optics (22 atoms, 240 k-points, 1 k-point for the optics, 37 empty bands, spin-polarised): 15 s on 16 vCPUs (Intel Xeon).", "Together these used 18 vCPU-minutes."]}}